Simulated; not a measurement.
{"formula": "CaCuScSe3", "space_group": "Cmcm", "property": "band gap", "method": {"name": "HSE06, without phonons or spin–orbit coupling, but for the values that name the coupling", "program": "dft", "known_error": "In our tests on 80 compounds of Cu or Ag, HSE06 missed the measured gap by 0.35 eV on average, and was usually too narrow."}, "notes": ["Coordinates of k are in the reciprocal axes of the conventional cell."], "caution": "The crystal's structure or ground state is in some doubt; see the notes after the results.", "values": {"band_gap_eV": 1.51, "gap_type": "indirect", "valence_top_at": "Γ", "conduction_bottom_at": "zone-boundary point k = (0, 1, 0)", "least_direct_gap_eV": 1.75, "least_direct_gap_at": "zone-boundary point k = (0, 1, 0)", "band_gap_with_spin_orbit_eV": 1.44}, "structure": {"cell": {"a": 3.895, "b": 13.046, "c": 10.174}, "sites": [["Ca", "4c", 0, 0.2429, 0.25], ["Cu", "4c", 0, 0.5257, 0.25], ["Sc", "4a", 0, 0, 0], ["Se", "4c", 0, 0.9144, 0.25], ["Se", "8f", 0, 0.3622, 0.5626]], "relaxed_in": "r²SCAN", "starting_structure": "a calculated one from the Alexandria database"}, "ground_state": {"method": "r²SCAN", "program": "dft", "energy_above_hull_meV_per_atom": 8, "band_gap_eV": 0.93, "magnetic_order": "none"}, "notes_on_the_results": {"notes": ["The gap with spin–orbit coupling is HSE06's, less the 0.07 eV that the coupling takes from the gap in r²SCAN on this structure.", "The remaining notes are on the crystal's structure and ground state.", "The crystal lies 8 meV per atom above another structure of this formula, one from Alexandria in space group P2_1/m."]}, "run_times": {"this_property": ["HSE06 single point with band energies (12 atoms, 81 k-points, bands at 4 k-points): 37 s on 16 vCPUs (AMD EPYC).", "r²SCAN+SOC single point with band energies (12 atoms, 81 k-points, with a search for the band edges over many further k-points): 16 s on 16 vCPUs (AMD EPYC).", "Together these used 14 vCPU-minutes.", "Of these, the runs added for a study of the band edges with spin–orbit coupling (methods run: r²SCAN+SOC) used 4.3 vCPU-minutes.", "A calculation may also rest on runs that weren't added for it."]}}